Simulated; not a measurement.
{"material": "NiP₃ on AlGaN₂(0001)", "family": "contacts to nitride semiconductors", "design": {"semiconductor": "AlGaN2", "face": "(0001)", "contact": "NiP3"}, "name": "NiP₃ on AlGaN₂(0001)", "semiconductor": "AlGaN2", "semiconductor_face": "(0001)", "contact": "NiP3", "contact_structure": "relaxed from COD 1526484", "contact_space_group": "Im-3", "spin": "none, so any magnetic order is left out", "terminating_element": null, "segregated_element": null, "method": "Periodic cells of alternating semiconductor and contact, each with two interfaces and its own orientation of the contact, which takes the strain. The learned potential PET-MAD chose each cell's endings and arrangement. Our DFT code then relaxed all but the semiconductor's middle in r²SCAN (PAW, 480 eV). A barrier joins r²SCAN's Fermi level to the bulk's HSE06 band edges through the electrostatic potential in that middle, with spin–orbit coupling in the valence edge. It is the named face's, and the interface energy is the mean of that face's and the opposite one's. The interface energy is against the bulk semiconductor and the strained contact, whose strain energy is the learned potential's, at the chemical potentials given, which are in the middle of any range that is left free, and against the pure element for any added atoms. That with no reservoir has each cell at the potentials that favour it least, of those that the two crystals allow with the difference between the two mixed elements held as given. A relaxation has settled once its forces are under 0.12 eV/Å and the next step promises under 0.03 eV, or once they are under 0.35 eV/Å and two steps have gained under 0.03 eV.", "check_against_measurements": {"summary": "This method failed its comparison with measurements on such contacts. Against published electron barriers of 13 contacts on GaN and AlN, it was 1.16 eV off (root mean square), though studies of n-type and p-type layers differ by more than that among themselves. Within one study, the difference between two contacts was 1.00 eV off, which is worse than the 0.42 eV of predicting none. AlGaN₂, BN, most compounds and interface energies are unchecked. That comparison came before the search was made to favour stoichiometric faces, and a rerun of most of its cases was still worse than predicting none. The calculated gaps of GaN and AlN are 3.15 and 5.61 eV, against a measured 3.43 (Liu et al., MRS Proceedings) and 6.02 (Physical Review B 82, 075208, 2010). So these values are this method's, and aren't known to be a real contact's.", "properties": {}}, "notes": ["across this face the ordered alloy is a stack of pure planes, and each face is tried with only three of its four endings, so which parent compound's layer the contact meets, and a surplus of up to a plane, needn't be a preference", "on this polar face the barrier is rough, as the potential's slope in the semiconductor's middle is followed in a straight line to the face", "every interface is clean and at 0 K; the search lets the outer 3 to 4 Å of each crystal mix, which for a reactive metal can take up most or all of the contact, as that may be only 11 Å thick", "the search is short and can miss the lowest arrangement, and the barriers have no image lowering or band bending", "the k-mesh is shifted to leave out the zone's centre, so states at a band's very edge aren't sampled; a negative barrier means that the Fermi level lies in the band, and its size is rough", "VASP supplied the band edges' small steps from the k-mesh to the true extrema, and the spin–orbit shift", "the two mixed elements' chemical potentials differ as the energies of formation of AlN and GaN do, or as nearly as the contact allows", "in choosing the cells, any more or less N than a stoichiometric face has was priced at whichever end of the semiconductor's range of chemical potentials favours it least", "AlGaN₂ is an ordered crystal, which stands for the alloy with equal parts", "the search could add or remove outer atoms, so the element that meets the contact needn't be the one that usually ends this face"], "electron_barrier_eV": 1.78, "hole_barrier_eV": 2.4, "hse06_band_gap_eV": 4.18, "interface_energy_J_per_m2": 1.58, "interface_energy_with_no_reservoir_J_per_m2": 1.76, "values_are": "means over the cells", "cells_without_a_result": 0, "barrier_standard_error_eV": 0.19, "barrier_standard_error_is": "from the 0.27 eV by which such a contact's cells usually scatter", "chemical_potentials_against_the_elements_eV": {"Al": -2.6, "Ga": -0.65, "N": -0.65, "Ni": -0.67, "P": -0.22}, "cells": [{"contact_face": "(211)", "contact_strains_percent": [-1.2, -6.8], "area_angstrom2": 68.5, "formula": "Al32Ga40N72Ni20P53", "electron_barrier_eV": 1.82, "hole_barrier_eV": 2.37, "interface_energy_J_per_m2": 1.55, "rough_electron_barrier_at_the_opposite_face_eV": 1.37, "k_mesh": [4, 4, 1], "largest_force_eV_per_angstrom": 0.081, "relaxation_settled": true, "thickest_mixed_layer_angstrom": 0.0, "contact_atoms": 73, "contact_atoms_over_3.6_angstrom_from_the_semiconductors": 50, "structure_from_the_learned_potential": {"lattice_angstrom": [[6.291, 0.0, 0.0], [0.0, 10.896, 0.0], [-0.685, -5.078, 38.306]], "species": ["P", "P", "P", "P", "Ni", "Ni", "P", "P", "P", "P", "Ni", "Ni", "P", "P", "P", "P", "Ni", "N", "N", "N", "N", "N", "N", "N", "N", "Ga", "Ga", "Ga", "Ga", "Ga", "Ga", "Ga", "Ga", "N", "N", "N", "N", "N", "N", "N", "N", "Al", "Al", "Al", "Al", "Al", "Al", "Al", "Al", "N", "N", "N", "N", "N", "N", "N", "N", "Ga", "Ga", "Ga", "Ga", "Ga", "Ga", "Ga", "Ga", "N", "N", "N", "N", "N", "N", "N", "N", "Al", "Al", "Al", "Al", "Al", "Al", "Al", "Al", "N", "N", "N", "N", "N", "N", "N", "N", "Ga", "Ga", "Ga", "Ga", "Ga", "Ga", "Ga", "Ga", "N", "N", "N", "N", "N", "N", "N", "N", "Al", "Al", "Al", "Al", "Al", "Al", "Al", "Al", "N", "N", "N", "N", "N", "N", "N", "N", "Ga", "Ga", "Ga", "Ga", "Ga", "Ga", "Ga", "Ga", "N", "N", "N", "N", "N", "N", "N", "N", "Al", "Al", "Al", "Al", "Al", "Al", "Al", "Al", "N", "N", "N", "N", "N", "N", "N", "N", "Ga", "Ga", "Ga", "Ga", "Ga", "Ga", "Ga", "Ga", "P", "P", "P", "Ni", "P", "Ni", "Ni", "P", "P", "P", "P", "P", "Ni", "Ni", "P", "P", "P", "P", "P", "P", "Ni", "Ni", "P", "P", "P", "P", "P", "P", "Ni", "Ni", "P", "P", "P", "P", "P", "P", "Ni", "Ni", "P", "P", "P", "P", "P", "P", "Ni", "Ni", "P", "P", "P", "P", "P", "P", "Ni", "Ni", "P", "P"], "cartesian_positions_angstrom": [[5.833, 4.54, -15.201], [3.4, 10.8, -14.668], [1.212, 1.812, -14.698], [4.593, 6.126, -14.238], [5.607, 2.61, -14.219], [5.496, 8.084, -14.082], [3.673, 3.399, -13.591], [0.707, 9.643, -13.502], [1.636, 6.01, -13.21], [2.363, 1.792, -12.866], [3.632, 5.324, -12.492], [3.572, 10.851, -12.48], [1.913, 8.12, -12.372], [4.199, 8.691, -12.368], [5.94, 0.404, -12.192], [6.199, 4.887, -12.161], [0.496, 2.614, -12.092], [1.591, 8.159, -10.69], [4.642, 8.237, -10.699], [3.216, 5.419, -10.554], [3.169, 10.894, -10.532], [6.248, -0.004, -10.521], [0.03, 5.408, -10.512], [4.762, 2.698, -10.456], [1.515, 2.704, -10.383], [6.248, 7.266, -10.006], [1.599, 10.043, -9.923], [3.164, 1.831, -9.904], [3.166, 7.182, -9.879], [1.663, 4.514, -9.843], [4.672, 10.011, -9.792], [4.697, 4.454, -9.795], [6.251, 1.848, -9.687], [6.279, 7.278, -8.036], [1.562, 9.981, -7.967], [3.144, 7.275, -7.952], [1.588, 4.557, -7.89], [4.722, 9.976, -7.883], [3.144, 1.813, -7.893], [4.726, 4.548, -7.86], [6.29, 1.792, -7.787], [1.561, 8.177, -7.36], [0.009, 5.454, -7.333], [3.134, 0.013, -7.319], [4.701, 2.717, -7.28], [1.588, 2.725, -7.296], [4.72, 8.164, -7.326], [3.152, 5.451, -7.299], [0.007, 10.878, -7.278], [0.002, -0.016, -5.412], [3.138, -0.008, -5.438], [1.575, 2.731, -5.415], [0.004, 5.464, -5.448], [4.712, 2.727, -5.404], [3.146, 5.459, -5.426], [1.566, 8.168, -5.474], [4.719, 8.163, -5.451], [4.712, 9.982, -4.753], [1.574, 9.978, -4.749], [0.001, 1.817, -4.752], [4.723, 4.548, -4.754], [3.142, 1.814, -4.747], [1.572, 4.547, -4.753], [0.002, 7.266, -4.754], [3.14, 7.268, -4.757], [4.718, 9.988, -2.798], [1.573, 9.988, -2.798], [0.0, 1.816, -2.798], [4.718, 4.54, -2.798], [3.145, 1.816, -2.798], [1.573, 4.54, -2.798], [0.0, 7.264, -2.798], [3.145, 7.264, -2.798], [0.0, 0.0, -2.226], [3.145, 0.0, -2.226], [1.573, 2.724, -2.226], [0.0, 5.448, -2.226], [4.718, 2.724, -2.226], [3.145, 5.448, -2.226], [1.573, 8.172, -2.226], [4.718, 8.172, -2.226], [0.0, 0.0, -0.334], [3.145, 0.0, -0.334], [1.573, 2.724, -0.334], [0.0, 5.448, -0.334], [4.718, 2.724, -0.334], [3.145, 5.448, -0.334], [1.573, 8.172, -0.334], [4.718, 8.172, -0.334], [4.718, 9.988, 0.334], [1.573, 9.988, 0.334], [0.0, 1.816, 0.334], [4.718, 4.54, 0.334], [3.145, 1.816, 0.334], [1.573, 4.54, 0.334], [0.0, 7.264, 0.334], [3.145, 7.264, 0.334], [4.718, 9.988, 2.3], [1.573, 9.988, 2.3], [0.0, 1.816, 2.3], [4.718, 4.54, 2.3], [3.145, 1.816, 2.3], [1.573, 4.54, 2.3], [0.0, 7.264, 2.3], [3.145, 7.264, 2.3], [0.0, 0.0, 2.872], [3.145, 0.0, 2.872], [1.573, 2.724, 2.872], [0.0, 5.448, 2.872], [4.718, 2.724, 2.872], [3.145, 5.448, 2.872], [1.573, 8.172, 2.872], [4.718, 8.172, 2.872], [-0.004, 0.003, 4.769], [3.145, 0.009, 4.774], [1.577, 2.721, 4.777], [-0.0, 5.445, 4.772], [4.721, 2.722, 4.776], [3.144, 5.443, 4.774], [1.571, 8.174, 4.77], [4.713, 8.174, 4.77], [4.716, 9.992, 5.419], [1.57, 9.996, 5.413], [0.004, 1.816, 5.43], [4.72, 4.536, 5.424], [3.151, 1.823, 5.442], [1.57, 4.535, 5.426], [-0.004, 7.264, 5.411], [3.142, 7.26, 5.415], [4.726, 4.535, 7.402], [1.568, 10.001, 7.38], [6.282, 7.264, 7.383], [3.137, 7.252, 7.391], [1.567, 4.531, 7.408], [4.711, 9.99, 7.395], [3.165, 1.831, 7.438], [0.015, 1.812, 7.409], [1.563, 8.186, 7.916], [3.146, 5.429, 7.938], [4.708, 8.171, 7.922], [4.759, 2.732, 7.986], [1.573, 2.721, 7.981], [6.289, 5.453, 7.947], [-0.004, 10.894, 7.954], [3.137, 10.896, 7.951], [1.558, 8.206, 9.802], [3.139, 5.408, 9.849], [4.683, 8.165, 9.834], [6.278, 5.474, 9.869], [4.817, 2.744, 9.92], [3.124, 10.907, 9.861], [1.584, 2.721, 9.916], [6.252, 10.873, 9.866], [0.063, 1.75, 10.671], [3.112, 7.251, 10.406], [6.281, 7.312, 10.469], [1.553, 4.556, 10.516], [3.209, 1.828, 10.445], [4.677, 9.973, 10.49], [4.714, 4.57, 10.571], [1.546, 10.006, 10.598], [2.508, 7.068, 12.674], [0.245, 7.903, 12.805], [3.49, 2.094, 12.819], [2.027, 9.175, 12.863], [4.205, 9.729, 12.878], [0.854, 5.692, 12.98], [0.721, 0.335, 12.824], [5.081, 4.908, 13.014], [1.907, 3.747, 13.076], [2.704, 0.226, 13.71], [0.465, 2.224, 13.668], [3.965, 6.518, 14.163], [4.887, 3.047, 14.37], [5.077, 8.418, 14.522], [6.012, 10.433, 14.615], [2.98, 3.811, 15.052], [0.927, 5.712, 15.175], [4.777, 1.137, 15.583], [1.707, 2.205, 15.823], [6.064, 7.297, 16.13], [2.895, 5.733, 16.117], [2.842, 0.3, 16.065], [5.975, 4.107, 16.069], [3.903, 9.239, 16.259], [0.876, 10.385, 16.529], [4.843, 5.697, 17.074], [2.731, 7.659, 17.222], [5.936, 1.097, 17.466], [0.77, 8.467, 17.732], [0.747, 3.005, 17.731], [1.844, 4.928, 17.947], [5.088, 9.274, 18.182], [2.989, 0.307, 18.359], [0.629, 6.549, 18.896], [3.915, 7.687, 19.138], [1.826, 1.879, 19.327], [4.947, 0.295, 19.344], [4.962, 5.731, 19.36], [1.788, 9.608, 19.36], [5.995, 3.78, 19.586], [2.998, 4.918, 19.819], [0.621, 0.292, 20.314], [4.802, 2.203, 20.512], [1.774, 6.53, 20.77], [2.844, 3.008, 20.967], [2.851, 8.465, 20.98], [3.969, 10.378, 21.238], [0.891, 3.794, 21.491], [5.091, 5.722, 21.656], [2.744, 1.101, 22.172], [5.956, 2.242, 22.458], [3.904, 7.296, 22.601], [0.769, 5.68, 22.605], [0.768, 0.347, 22.593], [3.866, 4.157, 22.621], [1.772, 9.279, 22.815]]}, "structure_relaxed_in_r2scan": {"lattice_angstrom": [[6.291, 0.0, 0.0], [0.0, 10.896, 0.0], [-0.638, -5.215, 38.279]], "species": ["P", "P", "P", "P", "Ni", "Ni", "P", "P", "P", "P", "Ni", "Ni", "P", "P", "P", "P", "Ni", "N", "N", "N", "N", "N", "N", "N", "N", "Ga", "Ga", "Ga", "Ga", "Ga", "Ga", "Ga", "Ga", "N", "N", "N", "N", "N", "N", "N", "N", "Al", "Al", "Al", "Al", "Al", "Al", "Al", "Al", "N", "N", "N", "N", "N", "N", "N", "N", "Ga", "Ga", "Ga", "Ga", "Ga", "Ga", "Ga", "Ga", "N", "N", "N", "N", "N", "N", "N", "N", "Al", "Al", "Al", "Al", "Al", "Al", "Al", "Al", "N", "N", "N", "N", "N", "N", "N", "N", "Ga", "Ga", "Ga", "Ga", "Ga", "Ga", "Ga", "Ga", "N", "N", "N", "N", "N", "N", "N", "N", "Al", "Al", "Al", "Al", "Al", "Al", "Al", "Al", "N", "N", "N", "N", "N", "N", "N", "N", "Ga", "Ga", "Ga", "Ga", "Ga", "Ga", "Ga", "Ga", "N", "N", "N", "N", "N", "N", "N", "N", "Al", "Al", "Al", "Al", "Al", "Al", "Al", "Al", "N", "N", "N", "N", "N", "N", "N", "N", "Ga", "Ga", "Ga", "Ga", "Ga", "Ga", "Ga", "Ga", "P", "P", "P", "Ni", "P", "Ni", "Ni", "P", "P", "P", "P", "P", "Ni", "Ni", "P", "P", "P", "P", "P", "P", "Ni", "Ni", "P", "P", "P", "P", "P", "P", "Ni", "Ni", "P", "P", "P", "P", "P", "P", "Ni", "Ni", "P", "P", "P", "P", "P", "P", "Ni", "Ni", "P", "P", "P", "P", "P", "P", "Ni", "Ni", "P", "P"], "cartesian_positions_angstrom": [[5.814, 4.658, -15.18], [3.439, 10.923, -14.599], [1.23, 1.919, -14.57], [4.586, 6.226, -14.204], [5.648, 2.777, -14.182], [5.469, 8.177, -14.062], [3.702, 3.485, -13.562], [0.693, 9.721, -13.519], [1.643, 5.992, -13.208], [2.575, 1.812, -12.852], [3.635, 5.379, -12.464], [3.654, 10.882, -12.402], [1.928, 8.13, -12.42], [4.208, 8.737, -12.354], [5.967, 0.451, -12.184], [6.216, 4.841, -12.191], [0.699, 2.619, -12.179], [1.595, 8.153, -10.708], [4.647, 8.238, -10.68], [3.217, 5.43, -10.506], [3.178, 10.893, -10.454], [6.268, -0.001, -10.491], [0.036, 5.392, -10.518], [4.702, 2.698, -10.319], [1.497, 2.708, -10.367], [6.251, 7.256, -10.042], [1.604, 10.03, -9.93], [3.125, 1.826, -9.861], [3.16, 7.198, -9.886], [1.664, 4.51, -9.845], [4.695, 10.016, -9.787], [4.702, 4.467, -9.795], [6.236, 1.852, -9.713], [6.282, 7.274, -8.041], [1.559, 9.97, -7.952], [3.142, 7.275, -7.94], [1.586, 4.551, -7.873], [4.724, 9.973, -7.863], [3.119, 1.802, -7.842], [4.729, 4.557, -7.834], [6.286, 1.788, -7.777], [1.56, 8.172, -7.365], [0.011, 5.455, -7.336], [3.129, 0.001, -7.319], [4.696, 2.715, -7.305], [1.571, 2.721, -7.289], [4.722, 8.162, -7.336], [3.152, 5.45, -7.305], [0.007, 10.88, -7.282], [0.003, -0.017, -5.401], [3.138, -0.015, -5.423], [1.569, 2.733, -5.397], [0.006, 5.465, -5.437], [4.71, 2.726, -5.404], [3.145, 5.459, -5.417], [1.566, 8.165, -5.464], [4.721, 8.159, -5.445], [4.714, 9.978, -4.76], [1.573, 9.975, -4.754], [-0.005, 1.816, -4.759], [4.722, 4.544, -4.765], [3.14, 1.813, -4.758], [1.572, 4.547, -4.757], [0.002, 7.264, -4.757], [3.141, 7.266, -4.764], [4.718, 9.988, -2.798], [1.573, 9.988, -2.798], [0.0, 1.816, -2.798], [4.718, 4.54, -2.798], [3.145, 1.816, -2.798], [1.573, 4.54, -2.798], [0.0, 7.264, -2.798], [3.145, 7.264, -2.798], [0.0, 0.0, -2.226], [3.145, 0.0, -2.226], [1.573, 2.724, -2.226], [0.0, 5.448, -2.226], [4.718, 2.724, -2.226], [3.145, 5.448, -2.226], [1.573, 8.172, -2.226], [4.718, 8.172, -2.226], [0.0, 0.0, -0.334], [3.145, 0.0, -0.334], [1.573, 2.724, -0.334], [0.0, 5.448, -0.334], [4.718, 2.724, -0.334], [3.145, 5.448, -0.334], [1.573, 8.172, -0.334], [4.718, 8.172, -0.334], [4.718, 9.988, 0.334], [1.573, 9.988, 0.334], [0.0, 1.816, 0.334], [4.718, 4.54, 0.334], [3.145, 1.816, 0.334], [1.573, 4.54, 0.334], [0.0, 7.264, 0.334], [3.145, 7.264, 0.334], [4.718, 9.988, 2.3], [1.573, 9.988, 2.3], [0.0, 1.816, 2.3], [4.718, 4.54, 2.3], [3.145, 1.816, 2.3], [1.573, 4.54, 2.3], [0.0, 7.264, 2.3], [3.145, 7.264, 2.3], [0.0, 0.0, 2.872], [3.145, 0.0, 2.872], [1.573, 2.724, 2.872], [0.0, 5.448, 2.872], [4.718, 2.724, 2.872], [3.145, 5.448, 2.872], [1.573, 8.172, 2.872], [4.718, 8.172, 2.872], [-0.011, 0.012, 4.76], [3.137, 0.019, 4.762], [1.572, 2.727, 4.768], [-0.007, 5.45, 4.762], [4.716, 2.727, 4.767], [3.138, 5.446, 4.763], [1.565, 8.18, 4.759], [4.706, 8.179, 4.758], [4.705, 10.0, 5.42], [1.564, 10.004, 5.417], [-0.0, 1.826, 5.443], [4.712, 4.539, 5.433], [3.146, 1.832, 5.456], [1.562, 4.54, 5.435], [-0.012, 7.27, 5.415], [3.134, 7.264, 5.419], [4.708, 4.541, 7.39], [1.553, 10.014, 7.364], [6.265, 7.279, 7.366], [3.12, 7.259, 7.374], [1.549, 4.544, 7.396], [4.688, 10.002, 7.371], [3.151, 1.846, 7.431], [0.006, 1.828, 7.404], [1.548, 8.201, 7.925], [3.129, 5.436, 7.957], [4.688, 8.187, 7.929], [4.748, 2.741, 8.022], [1.564, 2.741, 8.02], [6.269, 5.468, 7.956], [-0.027, 10.904, 7.959], [3.118, 10.912, 7.971], [1.541, 8.225, 9.79], [3.121, 5.414, 9.847], [4.653, 8.188, 9.818], [6.244, 5.504, 9.846], [4.815, 2.754, 9.939], [3.094, 10.93, 9.86], [1.583, 2.76, 9.939], [6.214, 10.877, 9.834], [0.078, 1.732, 10.72], [3.088, 7.261, 10.414], [6.254, 7.341, 10.472], [1.512, 4.607, 10.574], [3.2, 1.843, 10.501], [4.648, 9.993, 10.511], [4.706, 4.585, 10.595], [1.504, 10.039, 10.628], [2.54, 7.059, 12.683], [0.264, 7.748, 12.784], [3.578, 2.057, 12.86], [1.991, 9.142, 12.812], [4.154, 9.654, 12.877], [0.964, 5.562, 12.962], [0.786, 0.374, 12.852], [5.124, 4.851, 13.033], [2.038, 3.7, 13.246], [2.756, 0.178, 13.733], [0.584, 2.2, 13.87], [4.013, 6.503, 14.186], [4.979, 3.01, 14.459], [5.138, 8.395, 14.499], [6.09, 10.399, 14.629], [3.098, 3.775, 15.173], [1.0, 5.664, 15.178], [4.859, 1.083, 15.634], [1.836, 2.161, 15.94], [6.125, 7.265, 16.118], [2.948, 5.712, 16.164], [2.917, 0.253, 16.111], [6.056, 4.096, 16.128], [3.99, 9.214, 16.3], [0.947, 10.351, 16.543], [4.895, 5.679, 17.109], [2.796, 7.642, 17.252], [6.003, 1.058, 17.514], [0.82, 8.434, 17.746], [0.81, 2.973, 17.768], [1.88, 4.92, 17.992], [5.135, 9.234, 18.23], [3.043, 0.246, 18.408], [0.671, 6.526, 18.941], [3.957, 7.632, 19.176], [1.886, 1.839, 19.362], [4.996, 0.256, 19.396], [5.007, 5.69, 19.4], [1.825, 9.56, 19.408], [6.039, 3.75, 19.608], [3.034, 4.9, 19.86], [0.68, 0.26, 20.355], [4.829, 2.176, 20.532], [1.797, 6.491, 20.81], [2.872, 2.976, 21.013], [2.881, 8.41, 21.037], [3.983, 10.324, 21.248], [0.92, 3.762, 21.529], [5.14, 5.676, 21.702], [2.768, 1.064, 22.199], [5.972, 2.209, 22.48], [3.997, 7.274, 22.646], [0.813, 5.646, 22.685], [0.803, 0.335, 22.666], [3.887, 4.129, 22.641], [1.822, 9.253, 22.852]]}}, {"contact_face": "(211)", "contact_strains_percent": [-1.2, -6.8], "area_angstrom2": 68.5, "formula": "Al32Ga40N72Ni20P53", "electron_barrier_eV": 1.74, "hole_barrier_eV": 2.44, "interface_energy_J_per_m2": 1.6, "rough_electron_barrier_at_the_opposite_face_eV": 0.61, "k_mesh": [4, 4, 1], "largest_force_eV_per_angstrom": 0.109, "relaxation_settled": true, "thickest_mixed_layer_angstrom": 0.0, "contact_atoms": 73, "contact_atoms_over_3.6_angstrom_from_the_semiconductors": 50, "structure_from_the_learned_potential": {"lattice_angstrom": [[6.291, 0.0, 0.0], [0.0, 10.896, 0.0], [2.28, 5.198, 38.236]], "species": ["P", "P", "P", "P", "Ni", "Ni", "P", "P", "P", "Ni", "P", "P", "Ni", "P", "P", "P", "Ni", "N", "N", "N", "N", "N", "N", "N", "N", "Ga", "Ga", "Ga", "Ga", "Ga", "Ga", "Ga", "Ga", "N", "N", "N", "N", "N", "N", "N", "N", "Al", "Al", "Al", "Al", "Al", "Al", "Al", "Al", "N", "N", "N", "N", "N", "N", "N", "N", "Ga", "Ga", "Ga", "Ga", "Ga", "Ga", "Ga", "Ga", "N", "N", "N", "N", "N", "N", "N", "N", "Al", "Al", "Al", "Al", "Al", "Al", "Al", "Al", "N", "N", "N", "N", "N", "N", "N", "N", "Ga", "Ga", "Ga", "Ga", "Ga", "Ga", "Ga", "Ga", "N", "N", "N", "N", "N", "N", "N", "N", "Al", "Al", "Al", "Al", "Al", "Al", "Al", "Al", "N", "N", "N", "N", "N", "N", "N", "N", "Ga", "Ga", "Ga", "Ga", "Ga", "Ga", "Ga", "Ga", "N", "N", "N", "N", "N", "N", "N", "N", "Al", "Al", "Al", "Al", "Al", "Al", "Al", "Al", "N", "N", "N", "N", "N", "N", "N", "N", "Ga", "Ga", "Ga", "Ga", "Ga", "Ga", "Ga", "Ga", "P", "Ni", "P", "P", "P", "Ni", "Ni", "P", "P", "P", "P", "P", "Ni", "Ni", "P", "P", "P", "P", "P", "P", "Ni", "Ni", "P", "P", "P", "P", "P", "P", "Ni", "Ni", "P", "P", "P", "P", "P", "P", "Ni", "Ni", "P", "P", "P", "P", "P", "P", "Ni", "Ni", "P", "P", "P", "P", "P", "P", "Ni", "Ni", "P", "P"], "cartesian_positions_angstrom": [[3.842, 7.005, -15.401], [5.166, 4.57, -15.023], [1.382, 9.108, -14.574], [0.111, 2.857, -14.325], [5.299, 0.978, -14.228], [5.058, 6.363, -13.592], [4.267, 10.073, -13.444], [1.711, 6.538, -13.097], [3.078, 3.352, -13.166], [1.292, 8.727, -12.435], [3.448, 5.422, -12.406], [5.31, 8.335, -12.403], [0.972, 3.102, -12.402], [2.496, 10.62, -12.262], [0.166, 5.202, -12.273], [5.125, 2.26, -12.21], [5.938, 0.18, -12.169], [4.78, 8.213, -10.701], [3.256, 5.442, -10.671], [3.043, 10.84, -10.573], [0.062, 5.47, -10.556], [1.572, 8.21, -10.522], [4.717, 2.639, -10.523], [1.515, 2.748, -10.504], [6.264, 0.017, -10.31], [3.164, 7.328, -9.982], [3.059, 1.793, -9.914], [4.675, 10.018, -9.869], [4.775, 4.486, -9.87], [0.044, 7.303, -9.862], [1.646, 4.514, -9.854], [1.498, 9.954, -9.748], [0.044, 1.801, -9.725], [3.166, 7.259, -8.006], [4.734, 4.532, -7.95], [3.138, 1.808, -7.941], [6.284, 7.26, -7.932], [1.603, 4.563, -7.927], [4.679, 9.973, -7.911], [1.562, 9.983, -7.834], [6.287, 1.831, -7.815], [3.168, 5.466, -7.332], [1.586, 8.159, -7.319], [4.71, 8.168, -7.323], [0.014, 5.451, -7.321], [6.265, 10.888, -7.287], [1.584, 2.73, -7.294], [4.702, 2.715, -7.298], [3.132, 10.897, -7.289], [-0.013, -0.006, -5.416], [3.142, 0.006, -5.42], [1.578, 2.733, -5.424], [0.002, 5.446, -5.45], [4.705, 2.732, -5.428], [3.155, 5.456, -5.457], [1.578, 8.157, -5.444], [4.716, 8.167, -5.447], [4.71, 9.984, -4.744], [1.567, 9.982, -4.753], [-0.004, 1.819, -4.753], [4.72, 4.544, -4.75], [3.142, 1.818, -4.738], [1.58, 4.548, -4.752], [0.0, 7.263, -4.754], [3.149, 7.263, -4.747], [4.718, 9.988, -2.798], [1.573, 9.988, -2.798], [0.0, 1.816, -2.798], [4.718, 4.54, -2.798], [3.145, 1.816, -2.798], [1.573, 4.54, -2.798], [0.0, 7.264, -2.798], [3.145, 7.264, -2.798], [0.0, 0.0, -2.226], [3.145, 0.0, -2.226], [1.573, 2.724, -2.226], [0.0, 5.448, -2.226], [4.718, 2.724, -2.226], [3.145, 5.448, -2.226], [1.573, 8.172, -2.226], [4.718, 8.172, -2.226], [0.0, 0.0, -0.334], [3.145, 0.0, -0.334], [1.573, 2.724, -0.334], [0.0, 5.448, -0.334], [4.718, 2.724, -0.334], [3.145, 5.448, -0.334], [1.573, 8.172, -0.334], [4.718, 8.172, -0.334], [4.718, 9.988, 0.334], [1.573, 9.988, 0.334], [0.0, 1.816, 0.334], [4.718, 4.54, 0.334], [3.145, 1.816, 0.334], [1.573, 4.54, 0.334], [0.0, 7.264, 0.334], [3.145, 7.264, 0.334], [4.718, 9.988, 2.3], [1.573, 9.988, 2.3], [0.0, 1.816, 2.3], [4.718, 4.54, 2.3], [3.145, 1.816, 2.3], [1.573, 4.54, 2.3], [0.0, 7.264, 2.3], [3.145, 7.264, 2.3], [0.0, 0.0, 2.872], [3.145, 0.0, 2.872], [1.573, 2.724, 2.872], [0.0, 5.448, 2.872], [4.718, 2.724, 2.872], [3.145, 5.448, 2.872], [1.573, 8.172, 2.872], [4.718, 8.172, 2.872], [0.001, -0.001, 4.765], [3.146, 0.005, 4.766], [1.574, 2.734, 4.772], [0.001, 5.449, 4.772], [4.72, 2.732, 4.776], [3.143, 5.446, 4.78], [1.568, 8.168, 4.773], [4.71, 8.164, 4.772], [4.718, 9.985, 5.408], [1.576, 9.986, 5.413], [0.005, 1.816, 5.411], [4.722, 4.551, 5.434], [3.145, 1.822, 5.419], [1.568, 4.547, 5.441], [-0.006, 7.261, 5.43], [3.137, 7.26, 5.435], [4.722, 9.978, 7.37], [1.585, 9.984, 7.38], [0.013, 1.81, 7.378], [3.15, 1.825, 7.397], [4.734, 4.56, 7.42], [1.563, 4.55, 7.43], [3.124, 7.251, 7.422], [6.276, 7.264, 7.406], [4.74, 2.732, 7.914], [1.546, 8.178, 7.951], [3.163, -0.006, 7.928], [6.294, 10.883, 7.92], [4.702, 8.173, 7.95], [0.005, 5.476, 8.02], [1.57, 2.729, 7.951], [3.147, 5.431, 7.983], [4.768, 2.73, 9.8], [6.302, 10.864, 9.806], [3.186, 10.894, 9.832], [1.512, 8.194, 9.866], [1.566, 2.731, 9.873], [4.649, 8.163, 9.847], [0.025, 5.518, 9.986], [3.162, 5.399, 9.917], [6.217, 7.38, 10.666], [3.175, 1.828, 10.399], [1.59, 10.015, 10.468], [0.014, 1.767, 10.465], [3.074, 7.255, 10.422], [4.768, 4.508, 10.558], [4.753, 9.968, 10.604], [1.583, 4.524, 10.611], [3.71, 2.191, 12.68], [4.21, 0.064, 12.816], [5.958, 1.4, 12.808], [2.737, 7.081, 12.808], [1.997, 10.373, 12.876], [5.349, 3.606, 12.985], [5.555, 8.913, 12.853], [1.155, 4.315, 13.042], [4.331, 5.532, 13.171], [3.536, 9.009, 13.677], [5.765, 7.05, 13.784], [2.265, 2.709, 14.19], [1.354, 6.19, 14.417], [1.144, 0.817, 14.534], [0.219, 9.711, 14.658], [3.257, 5.44, 15.127], [5.308, 3.529, 15.198], [1.465, 8.116, 15.617], [4.526, 7.058, 15.883], [0.163, 1.935, 16.152], [3.4, 8.952, 16.101], [3.349, 3.503, 16.157], [0.27, 5.12, 16.104], [2.324, -0.001, 16.275], [5.356, 9.758, 16.567], [1.399, 3.525, 17.103], [3.501, 1.574, 17.247], [0.307, 8.156, 17.495], [5.463, 0.772, 17.768], [5.506, 6.241, 17.756], [4.41, 4.308, 17.985], [1.146, -0.036, 18.206], [3.256, 8.95, 18.412], [5.614, 2.679, 18.94], [2.323, 1.543, 19.158], [4.443, 7.384, 19.371], [1.294, 3.489, 19.388], [1.29, 8.962, 19.385], [4.441, 10.556, 19.424], [0.26, 5.434, 19.585], [3.247, 4.316, 19.845], [5.633, 8.998, 20.397], [1.443, 7.028, 20.499], [4.46, 2.688, 20.81], [3.409, 6.213, 20.97], [3.348, 0.778, 21.031], [2.257, 9.784, 21.276], [5.352, 5.381, 21.486], [1.257, 3.475, 21.707], [3.549, 8.14, 22.089], [0.223, 6.99, 22.37], [2.332, 1.86, 22.734], [5.48, 8.908, 22.717], [5.576, 3.48, 22.61], [2.494, 5.028, 22.674], [4.389, 0.019, 23.013]]}, "structure_relaxed_in_r2scan": {"lattice_angstrom": [[6.291, 0.0, 0.0], [0.0, 10.896, 0.0], [2.245, 5.246, 38.226]], "species": ["P", "P", "P", "P", "Ni", "Ni", "P", "P", "P", "Ni", "P", "P", "Ni", "P", "P", "P", "Ni", "N", "N", "N", "N", "N", "N", "N", "N", "Ga", "Ga", "Ga", "Ga", "Ga", "Ga", "Ga", "Ga", "N", "N", "N", "N", "N", "N", "N", "N", "Al", "Al", "Al", "Al", "Al", "Al", "Al", "Al", "N", "N", "N", "N", "N", "N", "N", "N", "Ga", "Ga", "Ga", "Ga", "Ga", "Ga", "Ga", "Ga", "N", "N", "N", "N", "N", "N", "N", "N", "Al", "Al", "Al", "Al", "Al", "Al", "Al", "Al", "N", "N", "N", "N", "N", "N", "N", "N", "Ga", "Ga", "Ga", "Ga", "Ga", "Ga", "Ga", "Ga", "N", "N", "N", "N", "N", "N", "N", "N", "Al", "Al", "Al", "Al", "Al", "Al", "Al", "Al", "N", "N", "N", "N", "N", "N", "N", "N", "Ga", "Ga", "Ga", "Ga", "Ga", "Ga", "Ga", "Ga", "N", "N", "N", "N", "N", "N", "N", "N", "Al", "Al", "Al", "Al", "Al", "Al", "Al", "Al", "N", "N", "N", "N", "N", "N", "N", "N", "Ga", "Ga", "Ga", "Ga", "Ga", "Ga", "Ga", "Ga", "P", "Ni", "P", "P", "P", "Ni", "Ni", "P", "P", "P", "P", "P", "Ni", "Ni", "P", "P", "P", "P", "P", "P", "Ni", "Ni", "P", "P", "P", "P", "P", "P", "Ni", "Ni", "P", "P", "P", "P", "P", "P", "Ni", "Ni", "P", "P", "P", "P", "P", "P", "Ni", "Ni", "P", "P", "P", "P", "P", "P", "Ni", "Ni", "P", "P"], "cartesian_positions_angstrom": [[3.955, 7.018, -15.37], [5.214, 4.518, -14.981], [1.383, 9.054, -14.534], [0.134, 2.806, -14.266], [5.315, 0.942, -14.19], [5.124, 6.346, -13.572], [4.26, 10.044, -13.416], [1.729, 6.522, -13.114], [3.094, 3.379, -13.147], [1.317, 8.698, -12.397], [3.473, 5.457, -12.417], [5.327, 8.36, -12.388], [1.002, 3.058, -12.363], [2.501, 10.635, -12.264], [0.228, 5.188, -12.281], [5.121, 2.189, -12.241], [5.877, 0.105, -12.118], [4.786, 8.213, -10.66], [3.251, 5.45, -10.652], [3.039, 10.846, -10.542], [0.076, 5.472, -10.528], [1.579, 8.21, -10.48], [4.714, 2.646, -10.516], [1.516, 2.749, -10.448], [6.26, 0.017, -10.26], [3.171, 7.324, -9.989], [3.066, 1.796, -9.914], [4.666, 10.014, -9.863], [4.784, 4.493, -9.894], [0.044, 7.301, -9.863], [1.653, 4.524, -9.854], [1.502, 9.959, -9.744], [0.025, 1.81, -9.73], [3.167, 7.259, -7.986], [4.735, 4.533, -7.949], [3.138, 1.805, -7.92], [6.284, 7.262, -7.913], [1.604, 4.563, -7.905], [4.674, 9.974, -7.887], [1.561, 9.983, -7.811], [6.282, 1.834, -7.799], [3.171, 5.466, -7.337], [1.587, 8.159, -7.324], [4.71, 8.17, -7.322], [0.014, 5.451, -7.326], [6.262, 10.89, -7.298], [1.583, 2.73, -7.303], [4.7, 2.719, -7.303], [3.129, 10.897, -7.285], [-0.013, -0.003, -5.41], [3.141, 0.007, -5.404], [1.578, 2.734, -5.418], [0.003, 5.445, -5.44], [4.705, 2.734, -5.42], [3.157, 5.455, -5.448], [1.579, 8.157, -5.433], [4.717, 8.167, -5.433], [4.711, 9.985, -4.748], [1.566, 9.983, -4.759], [-0.004, 1.82, -4.76], [4.721, 4.544, -4.752], [3.142, 1.821, -4.742], [1.582, 4.547, -4.758], [0.001, 7.262, -4.758], [3.15, 7.262, -4.75], [4.718, 9.988, -2.798], [1.573, 9.988, -2.798], [0.0, 1.816, -2.798], [4.718, 4.54, -2.798], [3.145, 1.816, -2.798], [1.573, 4.54, -2.798], [0.0, 7.264, -2.798], [3.145, 7.264, -2.798], [0.0, 0.0, -2.226], [3.145, 0.0, -2.226], [1.573, 2.724, -2.226], [0.0, 5.448, -2.226], [4.718, 2.724, -2.226], [3.145, 5.448, -2.226], [1.573, 8.172, -2.226], [4.718, 8.172, -2.226], [0.0, 0.0, -0.334], [3.145, 0.0, -0.334], [1.573, 2.724, -0.334], [0.0, 5.448, -0.334], [4.718, 2.724, -0.334], [3.145, 5.448, -0.334], [1.573, 8.172, -0.334], [4.718, 8.172, -0.334], [4.718, 9.988, 0.334], [1.573, 9.988, 0.334], [0.0, 1.816, 0.334], [4.718, 4.54, 0.334], [3.145, 1.816, 0.334], [1.573, 4.54, 0.334], [0.0, 7.264, 0.334], [3.145, 7.264, 0.334], [4.718, 9.988, 2.3], [1.573, 9.988, 2.3], [0.0, 1.816, 2.3], [4.718, 4.54, 2.3], [3.145, 1.816, 2.3], [1.573, 4.54, 2.3], [0.0, 7.264, 2.3], [3.145, 7.264, 2.3], [0.0, 0.0, 2.872], [3.145, 0.0, 2.872], [1.573, 2.724, 2.872], [0.0, 5.448, 2.872], [4.718, 2.724, 2.872], [3.145, 5.448, 2.872], [1.573, 8.172, 2.872], [4.718, 8.172, 2.872], [0.008, 0.0, 4.754], [3.151, 0.007, 4.755], [1.579, 2.738, 4.762], [0.007, 5.453, 4.764], [4.725, 2.736, 4.766], [3.148, 5.448, 4.768], [1.572, 8.169, 4.762], [4.714, 8.166, 4.764], [4.724, 9.988, 5.412], [1.583, 9.987, 5.418], [0.011, 1.818, 5.412], [4.728, 4.557, 5.441], [3.149, 1.823, 5.42], [1.573, 4.552, 5.449], [-0.001, 7.264, 5.438], [3.14, 7.26, 5.442], [4.732, 9.986, 7.357], [1.597, 9.988, 7.368], [0.023, 1.814, 7.362], [3.157, 1.829, 7.379], [4.741, 4.567, 7.408], [1.573, 4.558, 7.422], [3.128, 7.253, 7.408], [6.283, 7.272, 7.397], [4.749, 2.737, 7.916], [1.554, 8.184, 7.973], [3.174, -0.0, 7.943], [6.308, 10.886, 7.929], [4.705, 8.179, 7.956], [0.013, 5.484, 8.043], [1.579, 2.736, 7.957], [3.158, 5.438, 8.009], [4.784, 2.736, 9.778], [6.328, 10.866, 9.799], [3.204, 10.909, 9.829], [1.522, 8.205, 9.868], [1.58, 2.744, 9.859], [4.643, 8.178, 9.827], [0.035, 5.532, 9.983], [3.179, 5.406, 9.934], [6.212, 7.409, 10.708], [3.192, 1.848, 10.407], [1.614, 10.025, 10.5], [0.028, 1.773, 10.466], [3.086, 7.27, 10.469], [4.795, 4.502, 10.589], [4.783, 9.972, 10.619], [1.586, 4.534, 10.632], [3.717, 2.156, 12.683], [4.283, 0.067, 12.799], [5.985, 1.473, 12.787], [2.687, 7.089, 12.838], [2.102, 10.427, 12.872], [5.311, 3.65, 12.972], [5.511, 8.825, 12.861], [1.154, 4.331, 13.06], [4.233, 5.508, 13.28], [3.511, 9.008, 13.697], [5.683, 7.006, 13.906], [2.252, 2.68, 14.206], [1.285, 6.179, 14.488], [1.127, 0.79, 14.51], [0.177, 9.695, 14.646], [3.167, 5.419, 15.2], [5.266, 3.529, 15.194], [1.416, 8.115, 15.655], [4.422, 7.037, 15.968], [0.137, 1.928, 16.122], [3.352, 8.942, 16.14], [3.316, 3.478, 16.178], [0.211, 5.099, 16.147], [2.279, -0.026, 16.314], [5.318, 9.745, 16.561], [1.367, 3.508, 17.114], [3.466, 1.55, 17.272], [0.266, 8.15, 17.535], [5.441, 0.761, 17.766], [5.464, 6.232, 17.787], [4.395, 4.278, 17.997], [1.125, -0.042, 18.245], [3.233, 8.966, 18.451], [5.603, 2.663, 18.959], [2.3, 1.546, 19.193], [4.399, 7.372, 19.407], [1.271, 3.494, 19.407], [1.266, 8.95, 19.427], [4.439, 10.557, 19.455], [0.236, 5.429, 19.59], [3.23, 4.301, 19.856], [5.598, 8.979, 20.431], [1.424, 7.03, 20.535], [4.447, 2.701, 20.812], [3.386, 6.206, 21.015], [3.357, 0.769, 21.083], [2.236, 9.773, 21.319], [5.34, 5.372, 21.494], [1.235, 3.5, 21.726], [3.549, 8.14, 22.134], [0.192, 6.986, 22.405], [2.261, 1.841, 22.734], [5.478, 8.921, 22.753], [5.533, 3.482, 22.618], [2.488, 5.032, 22.727], [4.491, 0.05, 22.938]]}}], "notes_on_the_results": {"notes": ["the search could add or remove atoms at the chemical potentials given, as if from a reservoir, and the interface energy includes what that gained; had the two crystals been their only source, with pure elements left over or the alloy's proportions shifted, the same cells would give 1.76 J/m², or less if those elements reacted in turn"]}, "run_times": ["structure search with the learned potential PET-MAD, 2 runs (217 atoms): 655 to 810 s each on 16 vCPUs (AMD EPYC, Intel Xeon).", "r²SCAN relaxation in our DFT code, 2 runs (217 atoms): 429 to 539 s each on 16 vCPUs (Intel Xeon).", "r²SCAN single point in our DFT code (217 atoms): 3,503 s on 16 vCPUs (Intel Xeon).", "r²SCAN single point in our DFT code (217 atoms): 379 s on 16 vCPUs (Intel Xeon)."]}